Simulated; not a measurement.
{"formula": "MgZn2WO6", "space_group": "R3", "property": "band gap", "method": {"name": "HSE06, without phonons or spin–orbit coupling, but for the values that name the coupling", "program": "dft"}, "notes": ["HSE06's band edges were sought on its k-mesh, at points where the ground state's bands lie at or near their edges, and where its own levels pointed to a narrower gap. So a place that symmetry doesn't fix is usually taken from those bands, and is only rough.", "The change that spin–orbit coupling makes to the gap is from HSE06 made self-consistent with it.", "Coordinates of k are in the reciprocal axes of the conventional cell."], "values": {"band_gap_eV": 4.18, "gap_type": "indirect", "valence_top_at": "near k = (0, 0, 0.57)", "conduction_bottom_at": "zone-boundary point k = (0.5, 0, 0.5)", "least_direct_gap_eV": 4.51, "least_direct_gap_at": "near k = (0, 0, 0.86)", "band_gap_with_spin_orbit_eV": 4.13, "least_direct_gap_with_spin_orbit_eV": 4.43}, "structure": {"cell": {"a": 5.166, "c": 13.817}, "sites": [["Mg", "3a", 0, 0, 0], ["Zn", "3a", 0, 0, 0.2451], ["Zn", "3a", 0, 0, 0.709], ["W", "3a", 0, 0, 0.4974], ["O", "9b", 0.0178, 0.7167, 0.5931], ["O", "9b", 0.0376, 0.3449, 0.0958]], "relaxed_in": "r²SCAN", "starting_structure": "a calculated one from the Alexandria database"}, "ground_state": {"method": "r²SCAN", "program": "dft", "energy_above_hull_meV_per_atom": 65, "band_gap_eV": 3.04, "band_gap_with_spin_orbit_eV": 2.97, "magnetic_order": "none"}, "notes_on_the_results": {"on_the_method": {"known_error": "In our tests on 35 oxides of early transition metals to which it gave over 4 eV, HSE06's gap was always wider than the measured one, mostly an edge of absorption, by 1.0 eV on average."}}, "run_times": {"this_property": ["HSE06 single point with band energies, 2 runs (10 atoms): 16 s (50 k-points, bands at 3 k-points) and 18 s (4×4×4 k-mesh, bands at 5 k-points) on 16 vCPUs (AMD EPYC).", "HSE06+SOC single point with band energies (10 atoms, 50 k-points, bands at 3 k-points): 93 s on 16 vCPUs (AMD EPYC).", "Together these used 34 vCPU-minutes."]}}